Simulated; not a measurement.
{"formula": "Ag2S", "space_group": "P2_12_12_1", "property": "optical response and colour of a metal", "method": {"name": "r²SCAN", "program": "dft", "known_error": "In our tests on 21 metals, its reflectance near 633 nm missed the measured one by 4 percentage points in the median, but by 19 to 28 in copper, TiN and AuAl₂, and in an earlier test by 38 in VN."}, "notes": ["The spectrum is that of independent particles, without local fields or spin–orbit coupling. The free electrons' damping isn't calculated, but taken as 0.1 eV. The transitions between bands are smeared by 0.1 eV, and their lifetimes, which would smooth peaks and dips, are left out.", "A reflectance is a flat surface's at normal incidence, and the colour is that of its mirror reflection in daylight. They and ε are means over polarisations. The film is free-standing and has that mean ε, and the sunlight is AM1.5G. The sphere is far smaller than the wavelength, and a value for a range is a mean over photon energy.", "r²SCAN puts the filled d bands of Ag too high, so any transitions from them begin too low, in a true metal by some tenths of an eV.", "The remaining notes are on the crystal's structure and ground state.", "A real form can lie above another if it is made at high pressure or temperature. DFT can also misrank two forms, as r²SCAN puts rutile above anatase, and hcp Co above bcc.", "r²SCAN puts Cu's and Ag's filled d levels too high, so such a compound's gap is typically 0.6 to 1.1 eV too narrow, and can close."], "caution": "Some of these results are doubtful; see the notes after them.", "values": {"unscreened_plasma_energy_of_free_electrons_eV": null, "polarisation_of_plasmon_and_onset": "none, as they are those of the mean ε", "lowest_plasmon_eV": null, "interband_onset_eV": null, "reflectance_percent": {"450 nm": 38, "550 nm": 36, "633 nm": 33, "650 nm": 33}, "permittivity_at_633_nm": {"ε1": 13, "ε2": 4.3}, "interband_ε2": {"0.5 eV": 4.4, "0.75 eV": 3.3, "1 eV": 3.1, "1.25 eV": 3.2, "1.5 eV": 3.2, "2 eV": 4.5, "3 eV": 13, "5 eV": 8.8}, "colour_CIELAB": {"L*": 66, "a*": -2, "b*": -3, "C*": 4}, "sunlight_absorbed_by_an_opaque_piece_percent": 67, "daylight_through_a_10_nm_film_percent": 44, "width_of_hyperbolic_range_eV": 0.0, "absorption_of_a_small_sphere_in_water_um2_per_um3": {"400 to 700 nm": 7.0, "700 to 1350 nm": 2.0}, "mean_interband_ε2_from_800_to_2500_nm": 3.3}, "structure": {"cell": {"a": 4.327, "b": 6.922, "c": 7.329}, "sites": [["Ag", "4a", 0.0104, 0.2264, 0.3576], ["Ag", "4a", 0.1538, 0.6115, 0.5451], ["S", "4a", 0.122, 0.9961, 0.6562]], "relaxed_in": "r²SCAN", "starting_structure": "a calculated one from the Materials Project"}, "ground_state": {"method": "r²SCAN", "program": "dft", "energy_above_hull_meV_per_atom": 21, "magnetic_order": "none"}, "notes_on_the_results": {"notes": ["In this method it is a semimetal, whose few free carriers depend on how the Fermi level is smeared. Their plasma energy comes out about 0.3 eV (0.2 along a, 0.2 along b and 0.3 along c), which is too rough to count as a value, and the plasmon gets none either.", "Up to 8 eV, the mean ε₂ of the transitions between bands has local peaks of 13 at 3.0 eV, 9.3 at 4.8 eV and 6.8 at 6.9 eV. It is already over 1 at 0.3 eV, the lowest energy that is looked at, so no onset is given.", "At 633 nm, depending on the polarisation, it reflects 35% along a, 33% along b and 32% along c, a contrast of 3 points.", "The absorption of a small sphere of it in water has no strong, clear peak between 0.5 and 5 eV, but rises to 41 μm² per μm³ by 5 eV. The sphere's plasmon needs ε₁ near −3.5 and a small ε₂.", "From 7.11 eV to 7.65 eV, ε₁ is negative for one polarisation and positive for another, and that is the widest of several such stretches. But to count as hyperbolic it has to be larger in size than ε₂ in both, and no such range is 0.05 eV wide. Within that stretch it comes nearest at 7.15 eV, where ε is 0.13 + 5.4i along a, −0.21 + 6.7i along b and 0.20 + 7.2i along c.", "The remaining notes are on the crystal's structure and ground state.", "The crystal lies 21 meV per atom above another structure of this formula, one from the Materials Project in space group Cmcm."]}, "run_times": {"this_property": ["r²SCAN single point with independent-particle optics (12 atoms, 280 k-points, 65 empty bands): 28 min on 16 vCPUs (AMD EPYC)."]}}